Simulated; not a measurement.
{"subject": "Segregation of Mo to the coincidence interface of Cu(111) with bcc Ta(110)", "series": ["Guests at the coincidence interface of Cu(111) with bcc Ta(110), in which the guest changes", "Mo at the interfaces of Cu (fcc), in which the other material or the faces that meet changes"], "method": "Plane-wave PAW r²SCAN, at a cutoff of 450 eV, with no spin–orbit coupling, zero-point energy or entropy. The periodic cell has 138 sites and one guest for every 0.78 nm² of the interface, 8.8 Å from its images. Its size is fixed, and its second interface, whose atoms are held, is 14.7 Å away across the Cu. The learned potential PET-MAD proposed forms at the interface from 43 starts. r²SCAN relaxed 7 of those forms, mostly the likeliest to be lowest. The perfect crystal, in a cell of 108 sites, was searched likewise. The starts had the guest both on sites and in holes, and an atom that it replaces goes to the perfect crystal. A guest beside a vacancy wasn't tried, and a large one may lie lower there. Nor was it tried on the sites of the Ta or inside that, where it may lie lower. Relaxations ran to 0.015 eV/Å, looser than the program's default, on 5 k-points with a Gaussian smearing of 0.25 eV. Each energy is a single point on 31 k-points, at a smearing of 0.15 eV, with a search for lower electronic states, extrapolated to no smearing. In those the program solves a few k-points and interpolates to the rest, which isn't its default, and the search's trials take a coarser mesh. The other cells' meshes are about as dense. The other methods are such single points on r²SCAN's lowest structures, scaled to their own volume of Cu: PBEsol (360 eV, lengths × 0.9964) and RPBE (360 eV, lengths × 1.0269). Neighbours are an element's atoms up to 1.25 times as far as its nearest. A segregation energy is a form's energy less that of the guest's lowest form in the perfect crystal, so a negative one means that the interface binds it. Whether the guest would dissolve or precipitate isn't tested.", "known_errors": "In our tests on 6 cases at interfaces, twice the area moved the lowest segregation energy by 0.04 eV on average (8% of the mean size, and at most 0.11 eV), and the change in the work of separation by 0.07 eV on average (8% of the mean size, and at most 0.18 eV). Harder searches on other potentials found a form over 0.05 eV lower, in the bulk or at the interface, in none of 20 random cases, and on the faces in 4 of 20. None of those tests had a compound wire or SiO2. ", "lab_check": "Too few measurements could be compared to pass or fail our segregation energies at interfaces. Against the only one, a loosely measured enthalpy at Al's interface with Al₂O₃, r²SCAN bound the guest too weakly, by 57% of the measured size.", "clean_interface": {"method": "r²SCAN", "surface_cells_of_wire_and_partner": [14, 10], "angle_between_their_shortest_lattice_vectors_deg": 10.2, "wire_strain_percent": 0, "partner_principal_strains_percent": [3.1, -2.7], "wire_thickness_A": 14.7, "partner_thickness_A": 9.2, "wire_atoms_in_a_full_layer": 14, "wire_atoms_added_at_the_interface": 0, "wires_outer_layers": [{"atoms": 14, "spacing_from_the_partners_first_layer_A": 2.31}], "pairs_across_the_interface": {"Cu-Ta": {"shortest_A": 2.53, "within_3.62_A": {"pairs_per_nm2": 58.1, "mean_A": 2.99}}}, "work_of_separation_J_m2": 3.49, "work_of_parting_one_layer_within_the_wire_J_m2": 3.08, "found_by": "learned potentials' searches over translations and the number of the wire's atoms, with the lowest forms relaxed in r²SCAN. The orientation and termination were chosen, and the interface was kept sharp."}, "in_the_perfect_crystal": [{"form": "in place of Cu", "r²SCAN": {"site_without_the_guest": {"neighbours": "12 Cu at a mean 2.53 Å", "Voronoi_volume_A3": 11.4}, "guest_to_neighbours_A": {"Cu": [2.57, 2.57, 2.57, 2.57, 2.57, 2.57, 2.57, 2.57, 2.57, 2.57, 2.57, 2.57]}, "guest_Voronoi_volume_A3": 12.0, "largest_move_of_the_host_A": 0.05, "guest_Bader_charge_e": 0.55, "guest_Hirshfeld_moment_muB": 0.0}, "PBEsol": {"guest_Hirshfeld_moment_muB": 0.0}, "RPBE": {"guest_Hirshfeld_moment_muB": 0.0}}], "at_the_interface": [{"form": "in place of Cu, 1.0 Å from the plane", "such_places_per_nm2": 1.29, "r²SCAN": {"site_without_the_guest": {"neighbours": "9 Cu at a mean 2.60 Å and 4 Ta at a mean 2.97 Å", "Voronoi_volume_A3": 13.2}, "guest_to_neighbours_A": {"Ta": [2.53, 2.92, 3.05, 3.13], "Cu": [2.56, 2.59, 2.6, 2.62, 2.64, 2.72, 2.72, 2.75, 2.83]}, "guest_Voronoi_volume_A3": 13.8, "largest_move_of_the_host_A": 0.09, "guest_Bader_charge_e": 0.12, "guest_Hirshfeld_moment_muB": 0.0, "segregation_energy_eV": -1.19}, "PBEsol": {"guest_Hirshfeld_moment_muB": 0.0}, "RPBE": {"guest_Hirshfeld_moment_muB": 0.0}}, {"form": "in place of Cu, 1.0 Å from the plane (the roomiest site)", "such_places_per_nm2": 1.29, "r²SCAN": {"site_without_the_guest": {"neighbours": "9 Cu at a mean 2.60 Å and 4 Ta at a mean 2.98 Å", "Voronoi_volume_A3": 13.2}, "guest_to_neighbours_A": {"Ta": [2.55, 2.86, 2.98, 3.17], "Cu": [2.57, 2.58, 2.59, 2.65, 2.67, 2.68, 2.76, 2.77, 2.77]}, "guest_Voronoi_volume_A3": 13.7, "largest_move_of_the_host_A": 0.15, "guest_Bader_charge_e": 0.1, "guest_Hirshfeld_moment_muB": 0.0, "segregation_energy_eV": -1.17}}, {"form": "in place of Cu, 1.0 Å from the plane", "such_places_per_nm2": 1.29, "r²SCAN": {"site_without_the_guest": {"neighbours": "9 Cu at a mean 2.58 Å and 3 Ta at a mean 2.84 Å", "Voronoi_volume_A3": 13.0}, "guest_to_neighbours_A": {"Cu": [2.56, 2.56, 2.58, 2.6, 2.67, 2.74, 2.74, 2.74, 2.8], "Ta": [2.59, 2.78, 2.93]}, "guest_Voronoi_volume_A3": 13.7, "largest_move_of_the_host_A": 0.14, "guest_Bader_charge_e": 0.09, "guest_Hirshfeld_moment_muB": 0.0, "segregation_energy_eV": -1.14}}, {"form": "in place of Cu, 1.0 Å from the plane", "such_places_per_nm2": 1.29, "r²SCAN": {"site_without_the_guest": {"neighbours": "9 Cu at a mean 2.58 Å and 3 Ta at a mean 2.84 Å", "Voronoi_volume_A3": 12.9}, "guest_to_neighbours_A": {"Cu": [2.55, 2.57, 2.58, 2.59, 2.65, 2.7, 2.77, 2.78, 2.8], "Ta": [2.56, 2.84, 2.97]}, "guest_Voronoi_volume_A3": 13.7, "largest_move_of_the_host_A": 0.23, "guest_Bader_charge_e": 0.11, "guest_Hirshfeld_moment_muB": 0.0, "segregation_energy_eV": -1.13}}, {"form": "in place of Cu, 1.1 Å from the plane", "such_places_per_nm2": 1.29, "r²SCAN": {"site_without_the_guest": {"neighbours": "9 Cu at a mean 2.57 Å and 3 Ta at a mean 2.89 Å", "Voronoi_volume_A3": 13.1}, "guest_to_neighbours_A": {"Ta": [2.53, 2.93, 2.98], "Cu": [2.58, 2.59, 2.6, 2.63, 2.65, 2.65, 2.71, 2.74, 2.83]}, "guest_Voronoi_volume_A3": 13.8, "largest_move_of_the_host_A": 0.27, "guest_Bader_charge_e": 0.13, "guest_Hirshfeld_moment_muB": 0.0, "segregation_energy_eV": -1.11}}, {"form": "in place of Cu, 1.1 Å from the plane", "such_places_per_nm2": 1.29, "r²SCAN": {"site_without_the_guest": {"neighbours": "9 Cu at a mean 2.55 Å and 3 Ta at a mean 2.89 Å", "Voronoi_volume_A3": 12.7}, "guest_to_neighbours_A": {"Cu": [2.52, 2.56, 2.57, 2.57, 2.68, 2.69, 2.7, 2.71, 2.72], "Ta": [2.58, 2.73, 3.11]}, "guest_Voronoi_volume_A3": 13.5, "largest_move_of_the_host_A": 0.15, "guest_Bader_charge_e": 0.14, "guest_Hirshfeld_moment_muB": 0.0, "segregation_energy_eV": -1.06}}, {"form": "in place of Cu, 3.4 Å from the plane (the tightest site)", "such_places_per_nm2": 1.29, "r²SCAN": {"site_without_the_guest": {"neighbours": "12 Cu at a mean 2.52 Å", "Voronoi_volume_A3": 11.2}, "guest_to_neighbours_A": {"Cu": [2.53, 2.55, 2.55, 2.55, 2.56, 2.56, 2.57, 2.57, 2.57, 2.58, 2.59, 2.6]}, "guest_Voronoi_volume_A3": 11.9, "largest_move_of_the_host_A": 0.25, "guest_Bader_charge_e": 0.55, "guest_Hirshfeld_moment_muB": 0.0, "segregation_energy_eV": -0.15}}], "lowest_form": {"segregation_energy_eV": {"r²SCAN": -1.19, "PBEsol": -1.13, "RPBE": -1.14}, "agreement": "The methods agree on the sign. In r²SCAN, PBEsol and RPBE the interface binds the guest. They span 0.06 eV, or 5% of the largest."}, "cohesion": {"method": "The cell is parted between its two materials by 13 Å of vacuum, with a dipole correction, and relaxed. The change in the work of separation is the guest's energy on the faces less that in its lowest form at the interface (Rice and Wang's measure), so a positive one strengthens it and a negative one embrittles it. This is ideal brittle parting, with no plasticity, and it matters only as far as the guest gathers there. r²SCAN relaxed 4 of the potential's forms on the faces. The two materials stay joined at the cell's second interface.", "lab_check": "This sort missed its lab check, of the sign of a guest's effect on adhesion. With the guest in the lowest form that counted on either face, r²SCAN (in some cases r²SCAN+rVV10) had the right sign in 12 of 13 cases where it lowers a measured adhesion, and in 6 of 11 where it raises one (3 of 11 before we found values on oxides' faces unsound, and stopped counting them). With the guest kept on the wire's face those were 9 of 13 and 9 of 11. Most of the measurements are loose, and a bare face can be far more reactive than a real one.", "doubts": ["Some of these results are doubtful; see the notes after them."], "with_the_guest_on_the_face_of_the_wire": {"form": "in place of Cu, 1.9 Å beneath the outermost plane of the face of Cu", "r²SCAN": {"site_without_the_guest": {"neighbours": "12 Cu at a mean 2.52 Å", "Voronoi_volume_A3": 11.3}, "guest_to_neighbours_A": {"Cu": [2.53, 2.53, 2.53, 2.57, 2.57, 2.57, 2.57, 2.57, 2.57, 2.62, 2.63, 2.63]}, "guest_Voronoi_volume_A3": 12.0, "largest_move_of_the_host_A": 0.14, "guest_Bader_charge_e": 0.59, "guest_Hirshfeld_moment_muB": 0.0, "change_in_work_function_eV": -0.01, "segregation_energy_eV": -0.12}, "PBEsol": {"guest_Hirshfeld_moment_muB": 0.0}, "RPBE": {"guest_Hirshfeld_moment_muB": 0.0}, "change_in_work_of_separation_eV_per_guest": {"r²SCAN": 1.07, "PBEsol": 1.01, "RPBE": 1.05}, "at_this_coverage": {"r²SCAN": {"J_m2": 0.22, "percent_of_the_clean_work": 6.3}}, "agreement": "The methods agree on the sign. In r²SCAN, PBEsol and RPBE it raises the work of this parting, which isn't the easiest. They span 0.06 eV, or 6% of the largest."}, "with_the_guest_on_the_face_of_the_other_material": {"form": "added, 1.7 Å beyond the outermost plane of the face of Ta", "r²SCAN": {"guest_to_neighbours_A": {"Ta": [2.48, 2.48, 2.75, 2.75]}, "largest_move_of_the_host_A": 0.13, "guest_Bader_charge_e": -0.55, "guest_Hirshfeld_moment_muB": 0.0, "change_in_work_function_eV": -0.51, "segregation_energy_eV": -0.65}, "PBEsol": {"guest_Hirshfeld_moment_muB": 0.0}, "RPBE": {"guest_Hirshfeld_moment_muB": 0.0}, "change_in_work_of_separation_eV_per_guest": {"r²SCAN": 0.55, "PBEsol": 0.8}, "at_this_coverage": {"r²SCAN": {"J_m2": 0.11, "percent_of_the_clean_work": 3.3}}}, "notes_on_the_results": {"doubts": ["The clean Cu parts more easily within itself, so this isn't where the joint would break, and its own atoms may also gain by staying on the other face."]}}, "structure": {"about": "The lowest form at the interface, relaxed in r²SCAN, in Å, from the guest outwards. The interface is normal to z.", "cell": [[7.585, 4.379, 0.0], [-2.528, 8.758, 0.0], [0.913, 1.747, 23.986]], "atoms": "Mo 0.00 0.00 0.00; Ta -1.27 -0.35 2.16; Cu 1.27 2.22 -0.09; Cu -1.23 -2.27 -0.18; Cu 2.58 -0.22 -0.31; Cu -1.62 2.06 -0.13; Cu 1.18 0.62 -2.28; Cu 1.23 -2.37 -0.51; Cu -1.42 0.59 -2.25; Cu -2.74 -0.20 -0.12; Cu -0.12 -1.55 -2.37; Ta 1.95 0.56 2.10; Ta 0.99 -2.09 1.99; Ta -0.27 2.30 2.11; Cu -0.14 2.74 -2.23; Cu 2.44 -1.56 -2.46; Cu -2.64 -1.58 -2.26; Cu -0.25 4.18 -0.19; Cu 3.71 1.98 -0.20; Ta -2.34 -2.99 2.07; Ta -3.54 1.39 2.07; Cu 3.63 -2.36 -0.29; Cu 2.41 2.81 -2.26; Cu 3.69 0.63 -2.37; Ta 0.37 0.10 4.43; Cu -0.12 -4.43 -0.51; Cu -2.66 2.78 -2.40; Cu -0.15 1.32 -4.34; Cu -3.93 0.62 -2.29; Cu -4.02 2.20 -0.32; Cu 1.13 -0.84 -4.42; Cu -1.39 -3.72 -2.43; Cu -1.42 -0.85 -4.37; Cu 1.17 -3.79 -2.49; Ta 3.02 3.17 2.11; Ta 4.29 -1.22 2.04; Cu 2.40 4.38 -0.18; Ta -0.64 -2.55 4.35; Cu -2.55 -4.43 -0.28; Ta -1.91 1.87 4.41; Ta -0.05 -4.76 2.00; Cu 2.38 1.35 -4.38; Cu -2.67 1.32 -4.40; Ta -2.90 -0.78 4.40; Ta 2.64 -1.66 4.34; Ta 1.37 2.74 4.41; Cu -0.12 -3.03 -4.46; Ta 0.81 4.93 2.07; Cu 1.11 4.96 -2.33; Cu 1.11 3.51 -4.35; Ta 3.63 0.98 4.36; Cu -1.38 3.50 -4.44; Cu 3.68 -0.83 -4.47; Cu 2.43 -3.04 -4.48; Cu -3.94 -0.85 -4.35; Cu -2.67 -3.02 -4.43; Ta -0.90 4.48 4.32; Cu -0.17 -0.13 -6.44; Cu 1.09 2.06 -6.42; Ta -1.28 -0.33 6.71; Cu 2.38 -0.12 -6.47; Cu -2.67 -5.93 -2.39; Cu -1.41 2.06 -6.47; Ta -1.67 -5.16 4.33; Cu -2.69 -0.13 -6.44; Cu 1.14 -2.30 -6.50; Cu -1.38 -5.22 -4.44; Ta 2.01 0.54 6.69; Cu -1.41 -2.31 -6.47; Ta 1.00 -2.09 6.66; Ta -0.27 2.30 6.73; Ta 2.40 5.35 4.38; Cu 2.40 5.72 -4.40; Ta -2.28 -2.96 6.66; Ta -3.55 1.41 6.70; Cu -0.13 4.26 -6.50; Cu 3.68 -2.30 -6.52; Cu -3.93 2.08 -6.48; Cu -3.96 -2.31 -6.44; Cu -0.12 -4.49 -6.51; Ta 4.29 -1.21 6.65; Ta 3.03 3.16 6.73; Cu 2.37 4.26 -6.43; Ta -0.02 -4.72 6.65; Ta 0.75 4.92 6.67; Cu -2.65 -4.49 -6.51; Cu 1.09 0.59 -8.48; Cu -1.44 0.60 -8.51; Cu -0.15 -1.60 -8.51; Ta 0.39 0.10 8.98; Cu -0.16 2.80 -8.55; Cu 2.39 -1.59 -8.56; Cu -2.70 -1.60 -8.48; Cu 2.35 2.80 -8.47; Cu 3.64 0.59 -8.51; Ta -0.62 -2.53 8.93; Cu -3.96 0.63 -8.50; Cu -2.68 2.81 -8.56; Ta -1.91 1.89 9.03; Cu 1.13 -3.77 -8.59; Cu -1.40 -3.77 -8.57; Ta 2.65 -1.64 8.95; Ta 1.38 2.72 9.02; Ta -2.89 -0.79 9.04; Ta 3.68 0.95 8.98; Cu 1.13 5.00 -8.58; Ta -0.91 4.52 8.97; Ta -1.67 -5.15 8.93; Cu -0.15 1.31 -10.56; Cu -1.42 -0.91 -10.52; Cu 1.08 -0.87 -10.56; Ta 2.37 5.35 8.97; Cu -2.66 -5.94 -8.61; Cu 2.33 1.33 -10.47; Cu -2.69 1.36 -10.57; Cu -0.16 -3.04 -10.67; Cu -3.98 -0.83 -10.47; Cu 1.13 3.55 -10.62; Cu -0.69 -0.68 11.24; Cu 3.61 -0.87 -10.66; Cu -1.42 3.52 -10.65; Cu -2.70 -3.08 -10.57; Cu 2.36 -3.05 -10.68; Cu 1.98 -0.47 11.25; Cu 0.66 1.55 11.34; Cu 0.85 -2.67 11.17; Cu -1.97 -2.85 11.15; Cu -1.76 1.55 11.54; Cu 3.15 1.72 11.39; Cu -0.43 3.69 11.36; Cu -5.20 1.38 -10.70; Cu -3.13 -0.53 11.55; Cu -1.42 -5.20 -10.73; Cu 4.45 -0.66 11.17; Cu -4.16 1.71 11.23; Cu 2.05 3.86 11.33; Cu -2.86 3.90 11.15; Cu 0.78 5.91 11.24"}, "run_times": ["relaxations with the learned potential PET-MAD, which propose the guest's sites, 3 runs (108 to 138 atoms): 74 to 241 s each on 16 vCPUs (AMD EPYC, Intel Xeon).", "r²SCAN relaxation, 6 runs (108 to 138 atoms): 95 to 599 s each on 8 vCPUs (AMD EPYC, Intel Xeon).", "r²SCAN single point, with a search for lower electronic states, in the DFT code (108 atoms): 354 s on 16 vCPUs (AMD EPYC).", "r²SCAN single point, with a search for lower electronic states, in the DFT code, 11 runs (108 to 139 atoms): 39 to 87 s each on one H100.", "PBEsol stresses of the perfect crystal, for its lattice, in the DFT code (1 atoms): 4 s on 16 vCPUs (AMD EPYC).", "PBEsol single point, with a search for lower electronic states, in the DFT code, 2 runs (108 atoms): 319 to 643 s each on 8 vCPUs (AMD EPYC).", "RPBE stresses of the perfect crystal, for its lattice, in the DFT code (1 atoms): 5 s on 16 vCPUs (AMD EPYC).", "RPBE single point, with a search for lower electronic states, in the DFT code, 2 runs (108 atoms): 466 to 953 s each on 8 vCPUs (AMD EPYC).", "r²SCAN relaxation, 7 runs (138 atoms): 752 to 1,559 s each on 16 vCPUs (AMD EPYC, AMD EPYC 9755, Intel Xeon).", "r²SCAN single point, with a search for lower electronic states, in the DFT code (138 atoms): 59 s on one H200.", "r²SCAN single point, with a search for lower electronic states, in the DFT code (138 atoms): 765 s on 32 vCPUs (AMD EPYC 9755).", "PBEsol single point, with a search for lower electronic states, in the DFT code (138 atoms): 753 s on 16 vCPUs (Intel Xeon).", "PBEsol single point, with a search for lower electronic states, in the DFT code, 5 runs (138 to 139 atoms): 29 to 43 s each on one H100.", "RPBE single point, with a search for lower electronic states, in the DFT code (138 atoms): 794 s on 16 vCPUs (Intel Xeon).", "RPBE single point, with a search for lower electronic states, in the DFT code, 4 runs (138 to 139 atoms): 28 to 45 s each on one H100.", "r²SCAN relaxation (138 atoms): 17 s on one H200.", "r²SCAN relaxation, in which at least one calculation stopped for want of memory, 3 runs: 1,047 to 1,218 s each on 16 vCPUs (AMD EPYC, Intel Xeon).", "r²SCAN relaxation, 3 runs (138 to 139 atoms): 664 to 1,935 s each on 32 vCPUs (AMD EPYC, Intel Xeon).", "r²SCAN relaxation, 2 runs (138 atoms): 16 to 47 s each on one H100.", "RPBE single point, with a search for lower electronic states, in the DFT code (138 atoms): 44 s on one H200."]}